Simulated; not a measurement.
{"formula": "La2MgPt2", "space_group": "P4/mbm", "property": "electric field gradients and quadrupole couplings", "method": {"name": "r²SCAN", "program": "dft", "known_error": "These runs use's own PAW data, which differ from the ground state's."}, "notes": ["The gradients are for atoms at rest. Vzz is the tensor's principal value of largest size. A coupling is the size of eQVzz/h, for the isotope's tabulated quadrupole moment Q (Stone, IAEA, INDC(NDS)-0833, 2021).", "Spin–orbit coupling is left out, which can move the gradients at and beside Pt. In our tests it moved some heavy elements' by next to nothing, and Bi's in Bi₂Se₃ by over half.", "We haven't compared a gradient at Pt with measurement, so the known error doesn't cover it."], "caution": "Some of these results are doubtful; see the notes after them.", "structure": {"cell": {"a": 7.857, "c": 4.016}, "sites": [["La", "4g", 0.1678, 0.6678, 0], ["Mg", "2b", 0, 0, 0.5], ["Pt", "4h", 0.3636, 0.8636, 0.5]], "relaxed_in": "r²SCAN", "starting_structure": "a calculated one from the Open Quantum Materials Database"}, "values": {"sites": {"La": {"Vzz_1e21_V_per_m2": -6.37, "asymmetry": 0.15, "isotope": "139La", "quadrupole_coupling_size_MHz": 31.7, "highest_NQR_line_MHz": 6.78}, "Mg": {"Vzz_1e21_V_per_m2": 0.75, "asymmetry": 0.0, "isotope": "25Mg", "quadrupole_coupling_size_MHz": 3.59, "highest_NQR_line_MHz": 1.08}, "Pt": {"Vzz_1e21_V_per_m2": 18.3, "asymmetry": 0.93, "Vzz_axis": "along c"}}}, "ground_state": {"method": "r²SCAN", "program": "dft", "energy_above_hull_meV_per_atom": 31, "magnetic_order": "none"}, "notes_on_the_results": {"notes": ["By Löwdin's projections in the DFT code, Pt's d orbitals hold 9.09 electrons, and dxy + dx²−y² − (dxz + dyz)/2 − dz² is +0.03, with z along the axis of Vzz. These counts move charge from anions to cations, so they compare only between sites with like neighbours, and to about 0.03 electron. A positive imbalance makes Vzz more positive, but uneven p orbitals, which aren't counted, often outweigh it.", "The gradient at Pt is what is left of large parts that cancel.", "At La and Mg, a coarser mesh of k-points may change the gradient by up to a quarter, or by 0.04 × 10²¹ V/m² where it is small.", "Where the asymmetry is near 1, Vzz's sign and axis say little."]}, "run_times": {"this_property": ["r²SCAN single point with electric field gradients (10 atoms, 1,620 k-points): 1.9 min on 4 vCPUs (Intel Xeon).", "r²SCAN single point with electric field gradients on a coarser k-mesh as a check (10 atoms, 704 k-points): 33 s on 4 vCPUs (Intel Xeon).", "r²SCAN single point (10 atoms, 350 k-points): 42 s on 4 vCPUs (AMD EPYC).", "Together these used 12 vCPU-minutes."]}}